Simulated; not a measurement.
{"formula": "La2Au2Al", "space_group": "C2/m", "property": "magnetic moments under pressure", "method": {"name": "r²SCAN, from cells of slightly less and more volume with the shape and atoms relaxed, at 0 K", "program": "dft", "known_error": "In our tests of r²SCAN on three strongly magnetic metals, the net moment's fall with pressure was within 12% of the measured one in two of them, but three times too small in YFe₂, and in 29 crystals whose d ln m/d ln V was 1 or more, another meta-GGA found no magnetic order in half, and typically differed by a factor of two in the rest."}, "notes": ["The values leave out spin–orbit coupling."], "caution": "The crystal's structure or ground state is in some doubt; see the notes after the results.", "values": {"log_moment_slope_with_log_volume": 3.09, "hydrostatic_bulk_modulus_GPa": 70.2}, "structure": {"cell": {"a": 11.356, "b": 4.475, "c": 11.335, "beta": 118.71}, "sites": [["La", "4i", 0.0015, 0, 0.3365], ["La", "4i", 0.1889, 0, 0.108], ["Au", "4i", 0.3485, 0, 0.4318], ["Au", "4i", 0.4858, 0, 0.1237], ["Al", "4i", 0.279, 0, 0.6375]], "relaxed_in": "r²SCAN", "starting_structure": "a calculated one from the Alexandria database"}, "ground_state": {"method": "r²SCAN", "program": "dft", "energy_above_hull_meV_per_atom": 52, "magnetic_order": "ferromagnetic", "kind_of_order_is_decided_in_this_method": false}, "notes_on_the_results": {"notes": ["With 2% less and more volume (steps of 0.02 in ln V), and the shape and atoms relaxed, in the same magnetic order, the pressure changes by +1.46 and −1.35 GPa, which is a bulk modulus of 70.2 GPa. Each 1% of volume changes a by 0.40%, b by 0.19% and c by 0.33%, and the angles too.", "The integral of the spin density's size, which is 0.09 μB per atom, changes by −7.19% when squeezed and by +5.19% when stretched, so d ln m/d ln V is 3.09. The net moment changes by −0.030 and +0.022 μB per formula unit.", "The remaining notes are on the crystal's structure and ground state.", "The magnetic order is undecided, since the lowest states are too close to rank with confidence. DFT often gives a metal weak moments that the real one lacks, so this one's may not be real."]}, "run_times": {"this_property": ["r²SCAN relaxation in a fixed cell, 9 runs (10 atoms, 450 k-points, spin-polarised): from 45 s to 2.9 min (both of those: 3 steps) on 16 vCPUs, summing to 18 min."]}}